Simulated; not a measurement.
{"formula": "Np2O2Br5", "space_group": "C2/m", "property": "relaxed structure and formation energy", "method": {"name": "r²SCAN+U (U = 1 eV on Np)", "program": "dft", "known_error": "On 18 oxides and halides of Np and Pu in our tests, each left out of the fit of its elements' energies, it missed measured formation enthalpies by 0.04 eV per atom on average, but, partly against estimated enthalpies, it put some halides 0.05 to 0.27 too low."}, "notes": ["A learned potential took the relaxation's first steps, and DFT finished it. No distortion of lower symmetry was looked for, except any that an order of spins or orbitals brings, so the crystal may be unstable against one.", "The values with spin–orbit coupling rest on a further run, with no atom moved and the spins started along c. All the others leave it out.", "The hull is built from a list of measured and predicted phases of these elements, in the same method. Most of those were relaxed by a learned potential and then loosely by DFT, which in a few left the potential's cell as it was.", "The energies of the metals with a U, and of O₂, F₂ and Cl₂, each have a shift that is fitted to measured formation enthalpies.", "In our tests on halides, partly against estimated enthalpies, the method favoured trivalent Np too much, by up to 0.25 eV per atom, which bears on the energy above the hull.", "The states at the Fermi level are averaged over about 0.1 eV.", "A label such as Br1 counts that element's sites, in the structure's order.", "The formation energy is relative to Np's fitted energy, O₂'s fitted energy and solid Br₂.", "Our list of phases has no other structure of this formula, so none was compared.", "The moments on neptunium are the spins alone, without the orbital moment, which opposes the spin and is usually as large or larger. The real moments on neptunium, and their order, may be quite different, or they may vanish.", "Neptunium has no stable isotope, so this crystal is radioactive.", "The formation energy isn't corrected for spin–orbit coupling.", "r²SCAN+U can choose the wrong magnetic order, or give one to a crystal that really has none."], "caution": "Some of these results are doubtful; see the notes after them.", "values": {"formation_energy_eV_per_atom": -2.041, "energy_above_hull_meV_per_atom": 60, "band_gap_eV": 0.0, "states_at_fermi_level_per_eV_per_atom": 0.19, "unenhanced_sommerfeld_coefficient_mJ_per_K2_per_mol_of_atoms": 0.44, "density_g_per_cm3": 5.59, "volume_Å3_per_atom": 29.86, "magnetic_order": "ferromagnetic", "kind_of_order_is_decided_in_this_method": false, "net_moment_μB_per_formula_unit": 5.0, "band_gap_with_spin_orbit_eV": 0.0, "states_at_fermi_level_with_spin_orbit_per_eV_per_atom": 0.17, "dimensions_of_bonding": 3, "is_polar": false, "nearest_neighbours_Å": {"Np–O": 2.04, "Np–Br": 2.91}, "neighbours": {"Np": "2 O at 2.04 and 2.05 Å (180° apart) and 5 Br (2 at 2.91, 2 at 2.92 and 1 at 2.93 Å) [NpO₂Br₅ pentagonal bipyramid]", "O": "2 Np at 2.04 and 2.05 Å (180° apart)", "Br1": "2 Np at 2.93 Å (180° apart)", "Br2": "2 Np at 2.91 and 2.92 Å (108° apart)"}, "lowest_mixture_of_other_formulas": [{"formula": "NpBr4", "space_group": "C2/m", "share_of_atoms": 0.556, "formation_energy_eV_per_atom": -1.583, "structure_is_by_analogy": true}, {"formula": "NpO2", "space_group": "Fm-3m", "share_of_atoms": 0.333, "formation_energy_eV_per_atom": -3.662, "structure_is_from": "the Materials Project"}, {"formula": "Br2", "share_of_atoms": 0.111}], "energy_above_that_mixture_meV_per_atom": 60}, "structure": {"cell": {"a": 14.712, "b": 8.935, "c": 4.094, "beta": 92.78}, "sites": [["Np", "4i", 0.1988, 0, 0.9887], ["O", "4i", 0.1992, 0, 0.4906], ["Br", "2a", 0, 0, 0], ["Br", "8j", 0.1397, 0.3117, 0.9702]], "relaxed_in": "r²SCAN+U (U = 1 eV on Np)", "before_relaxation": {"source": "a calculated one, made by putting other elements into a structure from the Materials Project or the Crystallography Open Database and relaxing it with the learned potential PET-OMat", "space_group": "Cmmm", "cell": {"a": 8.942, "b": 14.655, "c": 4.102}, "sites": [["Np", "4i", 0, 0.1993, 0], ["O", "4j", 0, 0.1992, 0.5], ["Br", "2a", 0, 0, 0], ["Br", "8p", 0.1889, 0.3606, 0]]}}, "notes_on_the_results": {"notes": ["The crystal's relaxation began in space group Cmmm with 9 atoms in the primitive cell, and didn't keep that symmetry.", "Through its 2 O and 5 Br, Np shares edges with 2 Np, and corners with 3 Np.", "The magnetic order is undecided, since the lowest states are too close to rank with confidence.", "Occupations of the f shells' natural orbitals, out of 1 for each spin, with U = 1 eV on Np: Np, majority 1.00, 0.99, 0.72, 0.26, 0.16, 0.08, 0.03 and minority 0.20, 0.09, 0.08, 0.06, 0.04, 0.02, 0.01. These 5f orbitals are found without spin–orbit coupling, which would mix them, so the real states are combinations of them.", "The electrons with a U may settle in several states, and this is the lowest that a search found in this cell. The orbitals with a U have less symmetry than the starting structure, and the atoms were free to follow. An order of f orbitals can distort a crystal far more here than it really does.", "Its electrons could fill whole bands, but these overlap the next by at least 1.12 eV.", "The crystal comes out as a metal with its U, which suits insulators: a U favours moments, and an order of charges or orbitals that would open a gap can be missed."]}, "run_times": {"relaxation_and_ground_state": ["r²SCAN+U single point, 12 runs (9 atoms): from 23 s (24 k-points, spin-polarised, light settings) to 3.6 min (36 k-points, spin-polarised) on 4 vCPUs (Intel Xeon), summing to 16 min.", "r²SCAN+U single point, 13 runs (spin-polarised): from 9 s (18 atoms, 36 k-points, light settings) to 3.5 min (18 atoms, 168 k-points) on 16 vCPUs, summing to 11 min.", "r²SCAN+U search for the lowest filling of the orbitals, 3 runs (9 atoms, 12 k-points, spin-polarised, light settings): 29 s to 6.9 min each on 4 vCPUs (Intel Xeon), summing to 12 min.", "r²SCAN+U relaxation, 2 runs (9 atoms, 144 k-points, spin-polarised): 43 s (3 steps) and 5.1 min (11 steps) on 16 vCPUs.", "r²SCAN+U single point with band energies, 2 runs (9 atoms, 336 k-points, spin-polarised): 65 s (bands at 21 k-points) and 69 s (bands at 237 k-points) on 16 vCPUs (Intel Xeon).", "r²SCAN+U single point with density of states (9 atoms, 72 k-points, 576-point k-mesh for the density of states, spin-polarised): 15 s on 16 vCPUs (AMD EPYC).", "r²SCAN+U+SOC single point with density of states (9 atoms, 72 k-points, 576-point k-mesh for the density of states): 1.9 min on 16 vCPUs (AMD EPYC).", "Together these used 7.6 vCPU-hours."]}}